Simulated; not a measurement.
{"what": "Decomposition of IrF5 in the gas", "formula": "IrF5", "about": "The first step by which one uncharged molecule falls into two, in the gas, which competes with atomic layer deposition. Routes of several steps, chains of radicals, reactions between molecules and those on surfaces weren't searched, and any of them can be far faster. The molecule is a precursor, a co-reactant or a possible by-product of a cycle that deposits a conductor, and may never have been made. Formulas show which atoms are joined, and no multiple bonds.", "method": {"program": "Our DFT code, in Gaussian basis sets, with all electrons and scalar relativity (X2C), but for the values that are marked as in plane waves.", "search": "The learned potential OrbMol-v2 searched each species' shapes, conformers and spins. It also ranked the breaking of every bond outside a ring, and the usual eliminations, in which an atom or group moves through a ring of up to six to another that then leaves. It sought the saddles of up to six with low products. DFT followed the loss of each ligand from a metal, and what the potential found likeliest of the rest. Retro-ene steps, those that break two bonds of a ring, and most within one alkyl group weren't searched.", "structures": "The lowest few forms of each low spin, and the saddles, were relaxed in PBE0-D3(BJ), which also gave the harmonic vibrations. That used x2c-TZVPPall on C and H, and the energies' basis on other atoms.", "energies": "Single points on those structures, each with a search for lower electronic states, in x2c-TZVPPall (quadruple zeta from K on) with added diffuse functions, and with no counterpoise correction. Open shells are unrestricted, and so is a singlet where that lowers it. Each species has the spin that is lowest in ωB97M-V, which is the main method, and a saddle has the molecule's. ωB97M(2) is a double hybrid, which can fail badly for a partly filled d shell.", "CCSD(T)": "On restricted Hartree–Fock orbitals, in x2c-TZVPPall, plus MP2's change on going to x2c-QZVPPall with added diffuse functions. Hf to Hg instead have cc-pwCVTZ-PP and cc-pwCVQZ-PP, with core potentials. The valence is correlated, with any shells just under it. It isn't extrapolated to a complete basis.", "ωB97M-V in PySCF": "A repeat in a second code, PySCF, on the same structures, in def2-TZVPPD, which has core potentials beyond Kr and otherwise no relativity.", "plane_waves": "Four functionals that are used on metals' surfaces are shown for comparison, and enter no rate. They are PAW single points on the same structures and spins, with 10 Å or more between periodic images, and cutoffs centred on 510 or 570 eV. RPBE has no dispersion, and optB88-vdW is close kin to rev-vdW-DF2, so their agreement shows little.", "thermal_terms": "An ideal gas of rigid rotors with unscaled harmonic vibrations, in one conformer. The entropy of modes under about 100 cm⁻¹ is damped by Grimme's formula. All the methods share these terms, and the spin–orbit shift.", "charges_and_bond_orders": "Intrinsic charges come from our DFT code's own form of intrinsic atomic orbitals, and bond orders are Wiberg–Mayer indices in similar orbitals.", "rates": "A channel with a saddle has transition-state theory's rate, with no tunnelling. One without is a rough ceiling, as no path was calculated: the equilibrium constant, times the rate at which its products would rejoin at every collision of hard spheres 5 Å across. That ceiling and kT/h cap every channel. A barrier to rejoining, a change of spin or the need to line up can make the real rate lower by powers of ten. Each is then slowed to 100 Pa of N2 by Lindemann and Hinshelwood's formula, with strong collisions and harmonic states. They're forward rates alone, and an error of 10 kJ/mol changes one 8-fold at 300 °C. The shared entropies' error can be tenfold too, and isn't in the spread."}, "check_against_measurements": "On 30 measured transition metals' bond enthalpies (nearly all to F, Cl or methyl, and none of them to Zr or Hf), ωB97M-V is off by a mean of 18 kJ/mol (4.8%), and passes the marks that were set beforehand. Those had too few cases like this molecule's fastest channel to check it. Against 5 measured rates of silanes' and aluminium alkyls' eliminations at high pressure, the rates were off by a mean factor of 18.1 in ωB97M-V, 19.8 in PBE0-D3(BJ) and 86.0 in r²SCAN-D4. As free-energy barriers, in ωB97M-V, 8 differences between them of over 0.2 eV (0.68 on average) were 29% off, and 100% had the right sign. So ωB97M-V missed our pass mark (tenfold, with differences under 50% off and 85% right in sign). No transition metal's rate was checked, nor the slowing at low pressure.", "searched": {"starts_of_the_molecule": 66, "channels_ranked_by_the_learned_potential": 2, "saddles_sought": 0, "saddles_that_it_found": 0}, "channels": [{"reaction": "IrF5 → IrF4 + F", "how": "a ligand leaves the metal", "products_less_the_molecule": {"enthalpy_at_298_K_kJ_per_mol": {"ωB97M-V": 170.6, "PBE0-D3(BJ)": 174.8, "r²SCAN-D4": 199.6, "ωB97M(2)": 180.8, "CCSD(T)": 163.5, "ωB97M-V in PySCF": 170.8}, "agreement": "They agree on its sign, and span 36 kJ/mol, or 21% of ωB97M-V's.", "the_same_in_plane_waves": {"rev-vdW-DF2": 231.9, "r²SCAN+rVV10": 202.3, "optB88-vdW": 225.6, "RPBE": 195.8}, "spin–orbit_shift_within_those_kJ_per_mol (self-consistent two-component PBE0's)": 17.6, "PBE0-D3(BJ)_entropy_at_298_K_and_1_bar_J_per_mol_K": 119}, "ceiling_on_the_forward_rate_at_300_°C": {"log10_per_s_in_100_Pa_of_N2": {"ωB97M-V": -0.5, "PBE0-D3(BJ)": -0.8, "r²SCAN-D4": -2.6, "ωB97M(2)": -1.3, "CCSD(T)": -0.1}, "in_ωB97M-V": {"at_high_pressure": {"log10_per_s": 0.7, "Arrhenius_energy_kJ_per_mol": 170, "log10_of_the_prefactor_per_s": 16.3}, "log10_of_the_share_of_10_Pa_of_this_reactant_that_this_step_alone_would_split_at_equilibrium": -2.6}}}], "these_channels_together": {"conditions": "10 Pa of the vapour in 100 Pa of N2. In ωB97M-V at 300 °C the fastest is IrF5 → IrF4 + F, which has only a ceiling. It's for single molecules, with no oligomer counted.", "fastest_of_them_at_300_°C": "the same in every method", "log10_of_the_ceiling_on_the_forward_rate_per_s": {"100 °C": {"ωB97M-V": -7.9, "PBE0-D3(BJ)": -8.5, "r²SCAN-D4": -11.8, "ωB97M(2)": -9.3, "CCSD(T)": -7.1}, "200 °C": {"ωB97M-V": -3.3, "PBE0-D3(BJ)": -3.7, "r²SCAN-D4": -6.1, "ωB97M(2)": -4.3, "CCSD(T)": -2.7}, "300 °C": {"ωB97M-V": -0.5, "PBE0-D3(BJ)": -0.8, "r²SCAN-D4": -2.6, "ωB97M(2)": -1.3, "CCSD(T)": -0.1}, "400 °C": {"ωB97M-V": 1.3, "PBE0-D3(BJ)": 1.0, "r²SCAN-D4": -0.4, "ωB97M(2)": 0.7, "CCSD(T)": 1.7}}, "spread_across_methods_in_powers_of_ten": {"100 °C": 4.7, "200 °C": 3.4, "300 °C": 2.6, "400 °C": 2.0}, "°C_at_which_the_ceiling_on_the_forward_rate_reaches_0.01_per_s": {"ωB97M-V": 240, "PBE0-D3(BJ)": 255, "r²SCAN-D4": 325, "ωB97M(2)": 270, "CCSD(T)": 225}, "°C_at_which_IrF5 → IrF4 + F_alone_would_split_1%_of_10_Pa_of_its_reactant_at_equilibrium": {"ωB97M-V": 345, "PBE0-D3(BJ)": 360, "r²SCAN-D4": 450, "ωB97M(2)": 385, "CCSD(T)": 320}}, "species": [{"species": "IrF5", "spin_in_ωB97M-V": "triplet", "spins_relaxed_in_DFT": ["singlet", "triplet", "quintet"], "other_low_spins'_electronic_energies_over_it_kJ_per_mol": {"quintet": {"ωB97M-V": 28.1, "PBE0-D3(BJ)": 16.7, "r²SCAN-D4": 2.6, "ωB97M(2)": 34.9}, "broken-symmetry singlet": {"ωB97M-V": 27.1, "PBE0-D3(BJ)": 26.5, "r²SCAN-D4": 23.1, "ωB97M(2)": 27.0}}, "in_PBE0-D3(BJ)": {"ligands": [{"ligand": "F", "count": 3, "distances_Å": {"Ir–F": [1.826]}, "summed_bond_order": 0.73, "intrinsic_charge_e": -0.42}, {"ligand": "F", "count": 2, "distances_Å": {"Ir–F": [1.876]}, "summed_bond_order": 0.61, "intrinsic_charge_e": -0.51}], "centre's_charge_e": {"intrinsic": 2.22, "Bader": 2.49}, "dipole_moment_D": 1.26, "highest_filled_level_eV": -9.49, "orbital_gap_eV": 3.0, "zero_point_energy_kJ_per_mol": 29.1, "entropy_at_298_K_J_per_mol_K": 371, "atoms_Å": "Ir 0.000 0.000 0.000; F -1.326 0.761 0.998; F 0.271 -1.488 1.010; F 1.281 0.957 0.983; F -1.294 -0.882 -1.034; F 1.246 -0.326 -1.294"}}, {"species": "IrF4", "spin_in_ωB97M-V": "quartet", "spins_relaxed_in_DFT": ["doublet", "quartet", "sextet"], "other_low_spins'_electronic_energies_over_it_kJ_per_mol": {"broken-symmetry doublet": {"ωB97M-V": 61.8, "PBE0-D3(BJ)": 59.0, "r²SCAN-D4": 53.1, "ωB97M(2)": 58.2}}, "in_PBE0-D3(BJ)": {"ligands": [{"ligand": "F", "count": 4, "distances_Å": {"Ir–F": [1.83]}, "summed_bond_order": 0.74, "intrinsic_charge_e": -0.46}], "centre's_charge_e": {"intrinsic": 1.83, "Bader": 2.1}, "atoms_Å": "Ir 0.000 0.000 0.000; F 1.173 -0.319 1.369; F -1.173 0.317 -1.368; F -1.390 -0.525 1.069; F 1.390 0.525 -1.069"}}, {"species": "F", "spin_in_ωB97M-V": "doublet"}], "relaxed_again_in_plane_waves": {"method": "From the same search, relaxed in rev-vdW-DF2 with the spin held, and with vibrations by finite differences. Its entropy is harmonic, at 1 bar, with softer modes raised to 50 cm⁻¹.", "species": [{"species": "IrF5", "in_rev-vdW-DF2": {"spin": "triplet", "entropy_at_298_K_J_per_mol_K": 383, "wavenumbers_cm⁻¹_(imaginary_as_negative)": "42 55 204 211 243 253 347 604 613 664 667 684"}, "other_low_spins'_electronic_energies_over_it_kJ_per_mol": {"quintet": {"rev-vdW-DF2": 16.3, "r²SCAN+rVV10": 6.8, "optB88-vdW": 16.2, "RPBE": 5.0}, "singlet": {"rev-vdW-DF2": 21.2, "r²SCAN+rVV10": 25.6, "optB88-vdW": 20.6, "RPBE": 18.3}}}]}, "run_times": ["search over shapes, conformers and spins, with the learned potential OrbMol-v2, 2 runs (5 to 6 atoms): 30 to 51 s each on 4 vCPUs (AMD EPYC, Intel Xeon).", "rev-vdW-DF2 relaxations and vibrations in plane waves, in our DFT code (6 atoms): 4,499 s on 8 vCPUs (AMD EPYC).", "single points in four functionals in plane waves, in our DFT code, 6 runs (1 to 6 atoms): 52 to 204 s each on 8 vCPUs (AMD EPYC).", "PBE0-D3(BJ) relaxations and vibrations, in our DFT code, 3 runs (1 to 6 atoms): 5 to 6,044 s each on 4 vCPUs (AMD EPYC).", "single points in four functionals, with PBE0's charges and bond orders, in our DFT code, 6 runs (1 to 6 atoms): 7 to 296 s each on 4 vCPUs (AMD EPYC).", "survey of the ways to fall apart, with the learned potential OrbMol-v2 (6 atoms): 24 s on 4 vCPUs (AMD EPYC).", "PBE0 single points without and with spin–orbit coupling, in our DFT code, 3 runs (2 to 6 atoms): 4 to 48 s each on 4 vCPUs (AMD EPYC).", "CCSD(T) in a triple-zeta basis, and MP2 in a quadruple-zeta one, in our DFT code (6 atoms): 492 s on 16 vCPUs (AMD EPYC).", "CCSD(T) in a triple-zeta basis, and MP2 in a quadruple-zeta one, in our DFT code (5 atoms): 401 s on 8 vCPUs (AMD EPYC).", "CCSD(T) in a triple-zeta basis, and MP2 in a quadruple-zeta one, in our DFT code (1 atoms): 4 s on 4 vCPUs (AMD EPYC)."]}